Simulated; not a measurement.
{"formula": "Ag8GeS6", "space_group": "Pna2_1", "property": "spin–orbit splittings at the band edges", "method": {"name": "r²SCAN with spin–orbit coupling", "program": "dft", "known_error": "In our tests on 11 semiconductors with no atom heavier than tellurium, r²SCAN's split-off energies were typically 5% under the measured ones (in Carrier and Wei, arXiv:cond-mat/0403409), while its gaps are usually too narrow, and its spin splittings have had only one test against measurement (Sakano et al., arXiv:1205.3005)."}, "notes": ["The bands, and so the gap, were made self-consistent with spin–orbit coupling, with no atom moved.", "The remaining notes are on the crystal's structure and ground state.", "r²SCAN puts Cu's and Ag's filled d levels too high, so such a compound's gap is typically 0.6 to 1.1 eV too narrow, and can close."], "structure": {"cell": {"a": 15.187, "b": 7.489, "c": 10.618}, "sites": [["Ag", "4a", 0.0137, 0.0175, 0], ["Ag", "4a", 0.059, 0.2337, 0.2236], ["Ag", "4a", 0.0683, 0.5725, 0.9048], ["Ag", "4a", 0.0911, 0.6064, 0.5825], ["Ag", "4a", 0.1324, 0.2698, 0.7582], ["Ag", "4a", 0.2234, 0.0057, 0.9714], ["Ag", "4a", 0.2305, 0.8765, 0.5755], ["Ag", "4a", 0.2407, 0.6353, 0.7945], ["Ge", "4a", 0.1234, 0.7317, 0.2372], ["S", "4a", 0.004, 0.7274, 0.1164], ["S", "4a", 0.1139, 0.8259, 0.7549], ["S", "4a", 0.1204, 0.2709, -0.0056], ["S", "4a", 0.1217, 0.4942, 0.3631], ["S", "4a", 0.1276, 0.9727, 0.3612], ["S", "4a", 0.2402, 0.7286, 0.1125]], "relaxed_in": "r²SCAN", "starting_structure": "a measured one from the Crystallography Open Database"}, "values": {"r²SCAN_gap_without_the_coupling_eV": 0.95, "r²SCAN_gap_with_the_coupling_eV": 0.93, "valence_top_at": "Γ", "conduction_bottom_at": "Γ", "valence_spin_splitting_meV": 0, "valence_spin_splitting_coefficient_α_eV_Å": 0.06, "conduction_spin_splitting_meV": 0, "conduction_spin_splitting_coefficient_α_eV_Å": "under 0.05"}, "measured": ["Measured: band gap 1.39 eV (single crystal, photocurrent quantum yield spectra).", "Measured: band gap 1.4 eV (single crystal)."], "ground_state": {"method": "r²SCAN", "program": "dft", "energy_above_hull_meV_per_atom": 0, "magnetic_order": "none"}, "notes_on_the_results": {"notes": ["Without the coupling, neither edge is a threefold level that lies clear of the other bands, so no split-off energy is given.", "Spins at the valence edge: the band's two branches lie within 1 meV of each other. Near Γ they part by 2αk, with a linear coefficient α of 0.06 eV Å across [0 0 1] and next to nothing along it. The spins circle round the point at right angles to k, in Rashba's pattern. Their component along any one axis makes up at most 57% of their squared length, with each direction of k weighted by its splitting squared. Rashba's pattern makes up 100% of the spins' squared length, with the same weights.", "Spins at the conduction edge: the band's two branches lie within 1 meV of each other. Near Γ they have no splitting that is linear in k, or one with a coefficient under 0.05 eV Å. The fit gives about 0.013, which is too small to be resolved here."]}, "run_times": {"this_property": ["r²SCAN+SOC single point with band energies (60 atoms, 12 k-points, with a search for the band edges over many further k-points): 21 min on 16 vCPUs (AMD EPYC)."]}}